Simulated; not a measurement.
{"formula": "Y6Pd5Pt", "space_group": "Cmmm", "property": "plasma frequency and Fermi velocity", "method": {"name": "r²SCAN", "program": "The DFT code and BoltzTraP2 26.3.1", "known_error": "In our tests on 28 metals, its plasma frequencies missed the measured ones by 13% in the median and were mostly too high, most of all in the magnets Fe and FeSn, at 1.7 and 2.6 times the measured."}, "notes": ["BoltzTraP2 interpolated the bands from 2498 irreducible k-points. The sums over the Fermi surface are at 300 K, without spin–orbit coupling. The plasma frequency is Drude's, unscreened. All electrons are taken to have one mean free path λ, which isn't calculated. Correlations that make electrons heavier are left out."], "structure": {"cell": {"a": 4.942, "b": 14.835, "c": 6.992}, "sites": [["Y", "4k", 0, 0, 0.2528], ["Y", "8n", 0, 0.3345, 0.2509], ["Pd", "2b", 0.5, 0, 0], ["Pd", "4i", 0, 0.1654, 0], ["Pd", "4j", 0, 0.1698, 0.5], ["Pt", "2c", 0.5, 0, 0.5]], "relaxed_in": "r²SCAN", "starting_structure": "a calculated one from the Alexandria database"}, "values": {"plasma_frequency_eV": 5.79, "rms_fermi_velocity_1e5_m_per_s": 7.01, "resistivity_times_mean_free_path_1e-16_ohm_m2": 10.6, "lowest_plasma_frequency_eV": 5.55, "highest_plasma_frequency_eV": 6.02, "resistivity_times_mean_free_path_along_best_axis_1e-16_ohm_m2": 9.91, "resistivity_times_mean_free_path_along_worst_axis_1e-16_ohm_m2": 11.4}, "ground_state": {"method": "r²SCAN", "program": "dft", "energy_above_hull_meV_per_atom": 39, "magnetic_order": "none"}, "notes_on_the_results": {"notes": ["The plasma frequency is 6.02 eV along c, 5.80 along a and 5.55 along b, with a root mean square of 5.79. On their own k-mesh, these sums have 0.56 states per eV and atom at the Fermi level.", "The resistivity times λ is 9.91 × 10⁻¹⁶ Ω m² along c, 10.4 along a and 11.4 along b, with a harmonic mean of 10.6."]}, "run_times": {"this_property": ["r²SCAN single point with band energies, 12 runs (12 atoms, 200 k-points): from 14 s (bands at 70 k-points) to 66 s (bands at 833 k-points) on 16 vCPUs (AMD EPYC), summing to 5.6 min.", "BoltzTraP2, band interpolation and Boltzmann transport, 5 runs (12 atoms): from 7 s (8 bands, 380 irreducible k-points) to 33 s (8 bands, 2,498 irreducible k-points) on 4 vCPUs (Intel Xeon), summing to 68 s.", "Together these used 94 vCPU-minutes."]}}